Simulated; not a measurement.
{"formula": "Hg2Te2O7", "space_group": "C2/c", "property": "effective masses", "method": {"name": "r²SCAN without spin–orbit coupling or phonons, as the bare bands' conductivity masses, averaged over each edge's carriers at 300 K", "program": "The DFT code and BoltzTraP2 26.3.1", "known_error": "We have no test on bands as narrow as its holes', whose masses depend strongly on the functional, and whose real carriers often hop as small polarons, while in our tests the electrons' masses of 12 semiconductors were 8% off HSE06's."}, "notes": ["A carrier's mass is the harmonic mean over directions.", "The distance to the next band is the least at one k-point, among the states within 0.1 eV of the edge.", "Spin–orbit coupling on its heavy atoms can change the masses markedly.", "The remaining notes are on the crystal's structure and ground state.", "The gap in r²SCAN is typically 20 to 30% too narrow, by our tests."], "values": {"electron_mass_mₑ": 1.5, "electron_masses_by_direction_mₑ": {"along b": 1.2, "at 2° from [101]": 1.3, "at 4° from [10−1]": 2.6}, "electron_density_of_states_mass_mₑ": 2.0, "effective_density_of_conduction_states_at_300_K_per_cm3": 7.3e+19, "conduction_bottom_at": "Γ", "distance_to_the_next_conduction_band_eV": 0.13, "hole_mass_mₑ": 8.0, "hole_masses_by_direction_mₑ": {"at 2° from [101]": 5.5, "along [10−1]": 10, "along b": 10}, "hole_density_of_states_mass_mₑ": 11, "effective_density_of_valence_states_at_300_K_per_cm3": 8.7e+20, "valence_top_at": "Γ", "distance_to_the_next_valence_band_eV": 0.0}, "structure": {"cell": {"a": 13.029, "b": 7.443, "c": 13.462, "beta": 112.71}, "sites": [["Hg", "4c", 0.25, 0.25, 0], ["Hg", "4d", 0.25, 0.25, 0.5], ["Hg", "4e", 0, 0.2017, 0.25], ["Hg", "4e", 0, 0.7255, 0.25], ["Te", "4a", 0, 0, 0], ["Te", "4b", 0, 0.5, 0], ["Te", "8f", 0.2269, 0.4943, 0.2556], ["O", "8f", 0.0393, 0.2512, 0.545], ["O", "8f", 0.0568, 0.4416, 0.1524], ["O", "8f", 0.0672, 0.0178, 0.397], ["O", "8f", 0.1437, 0.07, 0.1046], ["O", "8f", 0.147, 0.4754, 0.0017], ["O", "8f", 0.1682, 0.295, 0.7978], ["O", "8f", 0.1907, 0.3045, 0.3302]], "relaxed_in": "r²SCAN", "starting_structure": "a measured one from the Crystallography Open Database"}, "ground_state": {"method": "r²SCAN", "program": "dft", "energy_above_hull_meV_per_atom": 6, "magnetic_order": "none"}, "run_times": {"this_property": ["r²SCAN single point with band energies, 6 runs (44 atoms, 15 k-points): from 18 s (bands at 34 k-points) to 90 s (bands at 320 k-points) on 16 vCPUs (AMD EPYC), summing to 6.0 min.", "BoltzTraP2, band interpolation and Boltzmann transport (44 atoms, 10 bands, 684 irreducible k-points): 19 s on 4 vCPUs (AMD EPYC).", "Together these used 98 vCPU-minutes."]}}